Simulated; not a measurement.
{"formula": "SrSb", "space_group": "P-62m", "property": "phonon spectrum", "method": {"name": "harmonic phonons by finite displacements in r²SCAN+rVV10", "program": "The DFT code for the forces and phonopy 4.13 for the interpolation, with our own scripts for the force constants and sums", "known_error": "In our tests on crystals that r²SCAN makes metals without moments, the entropy at 298 K was typically 2% from the measured one and at worst 13% too low (13 crystals), the highest optical frequency at Γ, without any longitudinal shift, typically 4% and at worst 14% (14), and the zone's boundary wasn't tested."}, "notes": ["The force constants are from frozen waves at 4 distinct wavevectors, on a superlattice that is at least 13 Å across.", "The electrons are smeared by 0.15 eV, which weakens any anomaly that comes from the Fermi surface.", "The sums over the modes are given whether or not the crystal survives to each temperature, and leave out anharmonicity, thermal expansion and the electrons' part.", "The k-points can move a metal's low modes far: in our tests a denser mesh raised one by half in one metal, and made a large imaginary one real in another.", "An instability that the Fermi surface causes between the calculated wavevectors could be missed, as could a weak one to a uniform strain.", "The Debye temperature is that of a Debye spectrum with the same mean frequency, and can lie far from the usual one, which rests on the sound waves.", "The dispersion's lines are in the reciprocal axes of the conventional cell, and run from Γ up to the wave that doubles the primitive cell. A point with * is interpolated, which is least sure for the lowest branches, and can make a real mode imaginary.", "The values leave out spin–orbit coupling."], "caution": "Some of these results are doubtful; see the notes after them.", "structure": {"cell": {"a": 8.823, "c": 6.603}, "sites": [["Sr", "3f", 0.3182, 0, 0], ["Sr", "3g", 0.6519, 0, 0.5], ["Sb", "2e", 0, 0, 0.2812], ["Sb", "4h", "1/3", "2/3", 0.2236]], "relaxed_in": "r²SCAN+rVV10", "starting_structure": "a calculated one, made by putting other elements into a structure from the Materials Project or the Crystallography Open Database and relaxing it with the learned potential PET-OMat"}, "values": {"has_imaginary_modes": false, "highest_frequency_cm-1": 171, "optical_frequencies_at_gamma_cm-1": [68, 68, 72, 72, 77, 77, 77, 77, 79, 80, 80, 81, 81, 87, 107, 107, 108, 110, 110, 113, 113, 126, 126, 131, 132, 133, 135, 135, 138, 138, 139, 145, 166], "frequencies_at_zone_boundary_cm-1": {"M": [42, 42, 45, 45, 46, 58, 70, 70, 78, 80, 83, 83, 84, 84, 85, 91, 95, 98, 102, 102, 102, 106, 108, 114, 120, 120, 122, 130, 132, 138, 142, 143, 146, 153, 154, 167], "L": [48, 50, 56, 57, 59, 62, 64, 66, 69, 70, 75, 78, 88, 88, 92, 100, 104, 106, 108, 109, 113, 125, 126, 127, 129, 129, 130, 131, 132, 134, 134, 135, 136, 156, 156, 170], "A": [51, 51, 58, 58, 64, 69, 69, 69, 71, 71, 73, 90, 90, 91, 91, 100, 100, 104, 104, 105, 105, 111, 120, 126, 126, 127, 131, 133, 133, 137, 137, 139, 139, 156, 158, 171]}, "dispersion_cm-1": {"(ζ, 0, 0)": {"ζ = 0": [0, 0, 0, 68, 68, 72, 72, 77, 77, 77, 77, 79, 80, 80, 81, 81, 87, 107, 107, 108, 110, 110, 113, 113, 127, 127, 131, 132, 133, 135, 135, 138, 138, 139, 145, 166], "ζ = 1/4*": [23, 24, 39, 58, 60, 61, 62, 76, 76, 80, 81, 81, 83, 83, 84, 88, 92, 101, 102, 106, 106, 109, 117, 117, 118, 120, 128, 131, 132, 137, 140, 141, 144, 148, 148, 167], "ζ = 1/2": [42, 42, 45, 45, 46, 58, 70, 70, 78, 80, 83, 83, 84, 84, 85, 91, 95, 98, 102, 102, 102, 106, 108, 114, 120, 120, 122, 130, 132, 138, 142, 143, 146, 153, 154, 167]}, "(ζ, ζ, 0)": {"ζ = 0": [0, 0, 0, 68, 68, 72, 72, 77, 77, 77, 77, 79, 80, 80, 81, 81, 87, 107, 107, 108, 110, 110, 113, 113, 127, 127, 131, 132, 133, 135, 135, 138, 138, 139, 145, 166], "ζ = 1/3*": [41, 42, 42, 49, 50, 50, 79, 79, 80, 80, 80, 83, 83, 83, 84, 92, 92, 100, 100, 100, 103, 103, 105, 105, 120, 120, 122, 133, 133, 142, 142, 142, 150, 152, 152, 167], "ζ = 1/2": [42, 42, 45, 45, 46, 58, 70, 70, 78, 80, 83, 83, 84, 84, 85, 91, 95, 98, 102, 102, 102, 106, 108, 114, 120, 120, 122, 130, 132, 138, 142, 143, 146, 153, 154, 167]}, "(0, 0, ζ)": {"ζ = 0": [0, 0, 0, 68, 68, 72, 72, 77, 77, 77, 77, 79, 80, 80, 81, 81, 87, 107, 107, 108, 110, 110, 113, 113, 127, 127, 131, 132, 133, 135, 135, 138, 138, 139, 145, 166], "ζ = 1/4*": [30, 30, 45, 60, 71, 71, 71, 71, 73, 73, 74, 86, 86, 87, 87, 90, 101, 105, 105, 106, 106, 117, 118, 118, 124, 126, 132, 133, 133, 136, 136, 137, 137, 150, 150, 168], "ζ = 1/2": [51, 51, 58, 58, 64, 69, 69, 69, 71, 71, 73, 90, 90, 91, 91, 100, 100, 104, 104, 105, 105, 111, 120, 126, 126, 127, 131, 133, 133, 137, 137, 139, 139, 156, 158, 171]}}, "density_of_states": {"bin_width_cm-1": 10, "percent_of_modes": [0, 0, 1, 2, 4, 7, 6, 11, 9, 7, 9, 10, 8, 13, 5, 4, 3, 0]}, "mean_frequency_cm-1": 101, "mean_frequency_by_element_cm-1": {"Sr": 106, "Sb": 96}, "debye_temperature_of_the_mean_frequency_K": 194, "widest_gap_cm-1": 8, "branch_groups": [{"branches": 35, "range_cm-1": [0, 158], "kinetic_energy_percent": {"Sr": 51, "Sb": 49}}, {"branches": 1, "range_cm-1": [166, 171], "kinetic_energy_percent": {"Sb": 88, "Sr": 12}}], "zero_point_energy_meV_per_atom": 18.8, "vibrational_free_energy_meV_per_atom": {"50 K": 18, "100 K": 10, "200 K": -19, "298 K": -60, "600 K": -230, "1000 K": -515}, "vibrational_entropy_J_per_K_mol_atoms": {"50 K": 7.5, "100 K": 19.5, "200 K": 35.1, "298 K": 44.8, "600 K": 62.0, "1000 K": 74.7}, "isochoric_heat_capacity_J_per_K_mol_atoms": {"50 K": 13.2, "100 K": 20.7, "200 K": 23.8, "298 K": 24.4, "600 K": 24.8, "1000 K": 24.9}, "isochoric_specific_heat_at_298_K_J_per_g_K": 0.233, "mean_on_site_force_constant_N_per_m": {"Sr": 63, "Sb": 76}, "rms_displacement_along_one_axis_at_298_K_Å": {"Sr": 0.107, "Sb": 0.106}, "rms_displacement_along_one_axis_at_0_K_Å": {"Sr": 0.045, "Sb": 0.041}, "rms_displacement_by_axis_at_298_K_Å": {"Sr": {"c": 0.109, "perpendicular to c": 0.107}, "Sb": {"c": 0.102, "perpendicular to c": 0.108}}}, "ground_state": {"method": "r²SCAN+rVV10", "program": "dft", "energy_above_hull_meV_per_atom": 0, "magnetic_order": "none"}, "notes_on_the_results": {"notes": ["The zone's boundary is listed only where a wave doubles the cell. The softest mode there has 62% of its kinetic energy on Sb and 38% on Sr, and moves the atoms mostly perpendicular to c.", "It's calculated as a metal, without LO–TO splitting, so if the real crystal has a gap, the top of each band of modes may be too low.", "The remaining notes are on the crystal's structure and ground state.", "The ground state's bands, in r²SCAN+rVV10, touch or overlap only slightly, and that functional can close a real gap.", "Spin–orbit coupling takes the ground state's density of states at the Fermi level from 0.03 to 0.05 per eV per atom."]}, "run_times": {"this_property": ["r²SCAN+rVV10 single point, 34 runs: from 22 s (12 atoms, 288 k-points) to 2.2 min (24 atoms, 144 k-points) on 16 vCPUs (AMD EPYC), summing to 54 min.", "phonopy, phonon spectrum and thermal properties from given force constants (12 atoms): 2 s on 4 vCPUs (AMD EPYC).", "phonopy, phonon density of states from given force constants (12 atoms): 2 s on 4 vCPUs (AMD EPYC).", "phonopy, phonon dispersion from given force constants (12 atoms): 2 s on 4 vCPUs (AMD EPYC).", "Together these used 14 vCPU-hours."]}}